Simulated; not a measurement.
{"formula": "Pd6AuBi", "space_group": "Fm-3m", "property": "optical response and colour of a metal", "method": {"name": "r²SCAN", "program": "dft", "known_error": "In our tests on 21 metals, its reflectance near 633 nm missed the measured one by 4 percentage points in the median, but by 19 to 28 in copper, TiN and AuAl₂, and in an earlier test by 38 in VN."}, "notes": ["The spectrum is that of independent particles, without local fields or spin–orbit coupling. The free electrons' damping isn't calculated, but taken as 0.1 eV. The transitions between bands are smeared by 0.1 eV, and their lifetimes, which would smooth peaks and dips, are left out.", "A reflectance is a flat surface's at normal incidence, and the colour is that of its mirror reflection in daylight. They and ε are means over polarisations. The film is free-standing and has that mean ε, and the sunlight is AM1.5G. The sphere is far smaller than the wavelength, and a value for a range is a mean over photon energy.", "The lowest plasmon is taken as the first energy at which ε₁ rises through zero with an ε₂ under 2, or under 5 if that zero is sharp. The strongest peak of energy loss can lie far higher. Over 8 eV ε₁ often grazes zero, so the plasmon can be many eV wide, and another zero could have counted. Its energy hasn't been tested against measurement."], "structure": {"cell": {"a": 8.048}, "sites": [["Pd", "24d", 0, 0.25, 0.25], ["Au", "4a", 0, 0, 0], ["Bi", "4b", 0.5, 0.5, 0.5]], "relaxed_in": "r²SCAN", "starting_structure": "a calculated one, made by putting other elements into a structure from the Materials Project or the Crystallography Open Database and relaxing it with the learned potential PET-OMat"}, "values": {"unscreened_plasma_energy_of_free_electrons_eV": 3.03, "lowest_plasmon_eV": 20.67, "interband_onset_eV": null, "reflectance_percent": {"450 nm": 56, "550 nm": 57, "633 nm": 63, "650 nm": 65}, "permittivity_at_633_nm": {"ε1": -8.4, "ε2": 21}, "interband_ε2": {"0.5 eV": 70, "0.75 eV": 65, "1 eV": 62, "1.25 eV": 46, "1.5 eV": 35, "2 eV": 20, "3 eV": 15, "5 eV": 5.3}, "plasmonic_quality_−ε1/ε2_at_633_nm": 0.4, "colour_CIELAB": {"L*": 81, "a*": 3, "b*": 2, "C*": 3}, "sunlight_absorbed_by_an_opaque_piece_percent": 36, "daylight_through_a_10_nm_film_percent": 22, "absorption_of_a_small_sphere_in_water_um2_per_um3": {"400 to 700 nm": 15, "700 to 1350 nm": 3.5}, "mean_interband_ε2_from_800_to_2500_nm": 56}, "ground_state": {"method": "r²SCAN", "program": "dft", "energy_above_hull_meV_per_atom": 0, "magnetic_order": "none"}, "notes_on_the_results": {"notes": ["The mean ε₁ first rises through zero at 0.36 eV, but with an ε₂ of 93 that is too damped to count as a plasmon. The lowest zero that is sharp, or has little loss, is the plasmon at 20.67 eV.", "The mean ε₂ of the transitions between bands is already over 1 at 0.3 eV, the lowest energy that is looked at, so no onset is given. A clear window, in which it stays under 1 just above the plasmon, is looked for only where the plasmon lies under 5 eV.", "The absorption of a small sphere of it in water has no strong, clear peak between 0.5 and 5 eV, but rises to 97 μm² per μm³ by 5 eV. The sphere's plasmon needs ε₁ near −3.5 and a small ε₂.", "The remaining notes are on the crystal's structure and ground state.", "An estimate puts this formula's other structure higher. It rests on a stored DFT result in the DFT code's r²SCAN+rVV10, shifted by a fit to the scale of the DFT code's r²SCAN. Only the shift depends on a structure that a learned potential relaxed."]}, "run_times": {"this_property": ["r²SCAN single point with independent-particle optics (8 atoms, 8×8×8 k-mesh, 142 bands, k·p interpolation between the k-points): 57 s on 4 vCPUs (AMD EPYC)."]}}